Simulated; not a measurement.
{"property": "capture of carriers at a defect's level", "host": "4H-SiC", "formula": "SiC", "space_group": "P6_3mc", "defect": "Si on a site of C next to an interstitial F", "symbol": "Si_C–F_i", "level": "(0/-1)", "lies_on": "the hexagonal site of C", "series": ["Capture at the levels of Si_C–F_i in 4H-SiC", "Capture at the (0/-1) level of Si_C in 4H-SiC, alone and with a neighbouring defect", "Capture at the (0/-1) level of F_i in 4H-SiC, alone and with a neighbouring defect"], "method": "Every value is calculated by DFT, and not measured, in our plane-wave PAW DFT code. Each is under its method's name: the screened hybrid HSE06; DD-r²SCAN, which is r²SCAN with a share of 1/ε∞ = 0.151 of unscreened exact exchange; the middle-range hybrid HISS; or plain r²SCAN, whose gap is too narrow. The cell has 160 sites, on r²SCAN's lattice, with a shifted 2×2×2 k-mesh and smooth cutoffs centred on 510 eV (HSE06 and HISS) and 570 eV (DD-r²SCAN and r²SCAN). Each charge's start came from a search of many sites, shapes and spins in r²SCAN and HSE06, on an earlier build. HSE06 relaxed those starts. To find two states that a downhill path joins, one charge's structure is then given the other charge and relaxed. Each method relaxed both states at those spins, and followed each along the line through the minima, with closed shells kept unpolarised. Lower electronic states were searched for at both minima's structures, and not at the other points. The points take a looser SCF tolerance than the default, which moved a test's energy by under 0.2 meV. Where the carrier leaves its orbital on the defect, the difference of the two curves is extended as a straight line. Levels have Kumagai and Oba's correction (Phys. Rev. B 89, 195205), and count from that method's own band edges. The ions beyond the cell are added, as a second vibration that a point charge displaces, to the relaxation energies, Huang–Rhys factors, light, barriers and cross-sections. Cross-sections follow Alkauskas, Yan and Van de Walle (Phys. Rev. B 90, 075202), on each method's anharmonic curves. All take HSE06's electron–phonon coupling with the bands within 26 meV of the edge, uncorrected for the cell's charge, and a point charge's Sommerfeld factor at HSE06's harmonic mean mass. That analysis is by our own code. There is no spin–orbit coupling, dispersion term, vibrational entropy or narrowing of the gap by vibrations.", "lab_check": {"result": "This kind missed most of the marks that were set before it was compared with measurements. Only its levels passed. The figures are HSE06's, mostly for Si, Ge and GaN, and no gate oxide or silicon nitride was checked.", "levels": "Passed in HSE06 and DD-r²SCAN, and missed in the other two. 55 of 57 were found, and missed by 0.13 eV on average (10% of the gap), and by up to 0.67. DD-r²SCAN's missed by 0.13, HISS's by 0.18 and r²SCAN's by 0.28. Differences within a host missed by 0.14 eV, which is 90% of their mean size, though those over 0.2 eV had the right sign in 93% of pairs. The only three in oxides (Ga₂O₃ and ZnO) were all about 0.4 eV too shallow (34 to 71% of their depth). HSE06's gaps of GaN and AlN are 8% too narrow, and the other hybrids' 5 to 16% too wide. Oxides' gaps may be further off.", "relaxation_energies": "Missed. 20 were too large by 0.17 eV on average (53% of the measured mean), as an offset and not a factor, and the other hybrids' were larger still. In GaN about 0.07 eV of that comes from how the measured ones are defined. Changes within a host were good to 28%, and those over 0.1 eV had the right sign in 96% of pairs. Ten phonon energies were 37% too low, largely as they leave out the ions beyond the cell.", "light": "Missed. All 16 energies were too low, by 0.45 eV on average (17%; DD-r²SCAN's missed by 12% and HISS's by 11%) and by up to 1.3 in ZnO, though changes over 0.2 eV within a host all had the right sign. Ten widths in GaN were within 11% on average, but their order was unreliable.", "cross_sections": "Missed badly. 30 of 44 got a value. The 16 that release under three times their relaxation energy were off by a median factor of 10, and by up to 10⁵. The other 14 were off by a median factor of about 6,000, and by up to 10¹⁰ or more, nearly all too low, as were all 7 at attractive centres.", "barriers": "Missed. The cross-sections' own had a value for only 11, which missed by 0.02 eV on average, or as much as their size. Of the 16 classical barriers on the curves, 8 were under 0.1 eV, and the rest were 0.12 to 2.3 eV. So a high barrier or a small cross-section here doesn't show that the real capture is slow."}, "known_error": "A random sample, of 69 levels of 25 defects, was repeated in HSE06 in a cell about twice as large, at one k-point. In gaps over 2 eV the levels moved by 0.3% of the gap on average, the relaxation energies by 1.5% of their mean and the barriers by 5% of theirs. In narrower gaps those were 1.3%, 7% and 27%, the last mostly in a few cases. Cross-sections typically moved under twofold, but at worst by over 10⁵ (in Ge). By the later, fuller set of those repeats, about one in nine distances between the minima, and one in seven Huang–Rhys factors, moved by 10% or more. Searching 26 crossings in all coordinates changed their barriers by about 20% of their mean, and lowered 5 by over 0.1 eV. In a small cell, VASP's HSE06 repeated 172 sums of the two relaxation energies to 0.3% of their mean in the wider gaps, and to 0.5% in the narrower. In one more it ended in another electronic state, and was 55% higher. A barrier that rests on an extended curve is rough. Searching 61 defects again, with three times the random moves, found a lower state at 7 of their 183 stable charges (4%).", "definitions": "Q is the mass-weighted distance along the straight line from the higher charge's minimum (x = 0) to the lower's (x = 1). A charge's relaxation energy is its energy at the other's structure above its own minimum. Its phonon energy is from the cell's curvature along Q about that minimum, and its Huang–Rhys factor counts the phonons in its relaxation. A barrier on the curves is the least classical energy at which the two states meet, with the carrier at its band's edge. Tunnelling or a crossing off the line can make a real activation energy far lower, and a repulsive centre's field adds to it. Marcus's is (released − λ)²/4λ, for the mean relaxation energy λ, where the two are within twofold. A capture is inverted if it releases more than the final charge's relaxation energy. Light's energies are vertical ones, between the level and that band's edge. They're given where they lie in the gap and both charges keep the carrier on the defect, and don't show that it glows. A width is at half height, for a Gaussian. It takes one vibration along the line for all those in the cell, and so is narrower than they would give wherever soft and stiff ones both take part. A cross-section is for direct capture by many phonons alone, into one final structure, and is the coefficient over √(3kT/m), with the density-of-states mass. It leaves out capture through excited or hydrogen-like states, other vibrations, Auger capture and light, so a real one can be far larger. The carrier is taken to be in its band, though many oxides trap holes by themselves. A host's atom between the sites, with an empty site beside it, has sometimes just swung aside by about 1 Å, with its bonds whole. A small v is a vacancy.", "notes_with_values_in_HSE06_unless_they_name_another_method": ["Some of these results are doubtful; see the notes after them."], "band_gap_eV": {"HSE06": 3.14, "DD-r²SCAN": 3.5, "HISS": 3.68, "r²SCAN": 2.61}, "level_above_valence_band_eV": {"HSE06": 1.2, "DD-r²SCAN": 1.33, "HISS": 1.42, "r²SCAN": 0.88}, "distance_between_the_minima_u½Å": {"HSE06": 1.5, "DD-r²SCAN": 1.55, "HISS": 1.55, "r²SCAN": 1.44}, "longest_move_of_an_atom_Å": {"HSE06": 0.22, "DD-r²SCAN": 0.23, "HISS": 0.22, "r²SCAN": 0.21}, "part_of_each_relaxation_energy_from_ions_beyond_the_cell_eV": 0.09, "states": [{"charge": 0, "net_spin_μB": 1, "structure_in_HSE06": "One F lies between the sites, with 4 Si at 1.89 to 2.07 Å and 5 C at 2.28 to 2.43 Å. One Si lies on a 4-fold site of C, with 1 F at 1.89 Å and 4 Si at 2.18 to 2.24 Å. Those two atoms are 1.89 Å apart.", "relaxation_energy_eV": {"HSE06": 0.56, "DD-r²SCAN": 0.57, "HISS": 0.65, "r²SCAN": 0.47}, "phonon_energy_meV": {"HSE06": 45, "DD-r²SCAN": 44, "HISS": 48, "r²SCAN": 42}, "Huang_Rhys_factor": {"HSE06": 11.0, "DD-r²SCAN": 12.0, "HISS": 13.0, "r²SCAN": 9.7}}, {"charge": -1, "net_spin_μB": 0, "structure_in_HSE06": "One F lies between the sites, with 4 Si at 1.86 to 2.22 Å and 5 C at 2.28 to 2.36 Å. One Si lies on a 4-fold site of C, with 4 Si at 2.13 to 2.19 Å and 1 F at 2.22 Å. Those two atoms are 2.22 Å apart.", "relaxation_energy_eV": {"HSE06": 0.7, "DD-r²SCAN": 0.74, "HISS": 0.8, "r²SCAN": 0.64}, "phonon_energy_meV": {"HSE06": 52, "DD-r²SCAN": 52, "HISS": 54, "r²SCAN": 51}, "Huang_Rhys_factor": {"HSE06": 13.0, "DD-r²SCAN": 13.0, "HISS": 14.0, "r²SCAN": 12.0}}], "electron_capture": {"reaction": "Si_C–F_i(0) + e⁻ → Si_C–F_i(-1)", "centre": "neutral", "energy_released_eV": {"HSE06": 1.94, "DD-r²SCAN": 2.18, "HISS": 2.26, "r²SCAN": 1.73}, "Marcus's_barrier_eV": {"HSE06": 0.68, "DD-r²SCAN": 0.88, "HISS": 0.82, "r²SCAN": 0.62}, "emitted_light_eV": {"HSE06": 1.24, "DD-r²SCAN": 1.44, "HISS": 1.47, "r²SCAN": 1.08}, "its_width_at_0_K_eV": {"HSE06": 0.45, "DD-r²SCAN": 0.46, "HISS": 0.48, "r²SCAN": 0.44}, "absorbed_light_that_frees_the_carrier_eV": {"HSE06": 2.5, "DD-r²SCAN": 2.75, "HISS": 2.92, "r²SCAN": 2.19}, "direct_multiphonon_cross_section_at_300_K_cm²": {"HSE06": 2.5e-20, "DD-r²SCAN": 1.1e-21, "HISS": 1.3e-21, "r²SCAN": 2.7e-19}, "its_range_among_the_hybrids_in_decades": 1.4, "in_HSE06": {"coupling_eV_per_u½Å": 0.036, "coupling_taken_at": "Si_C–F_i(-1)", "Sommerfeld_factor_at_300_K": 1.0, "coefficient_at_300_K_cm³_per_s": 5e-13, "cross_section_cm²": {"150 K": 1.4e-20, "450 K": 6.2e-20}, "its_activation_energy_near_300_K_eV": 0.04}}, "hole_capture": {"reaction": "Si_C–F_i(-1) + h⁺ → Si_C–F_i(0)", "centre": "attractive", "energy_released_eV": {"HSE06": 1.2, "DD-r²SCAN": 1.33, "HISS": 1.42, "r²SCAN": 0.88}, "barrier_rests_on_an_extended_curve_in": "HSE06, DD-r²SCAN, HISS and r²SCAN", "Marcus's_barrier_eV": {"HSE06": 0.13, "DD-r²SCAN": 0.17, "HISS": 0.17, "r²SCAN": 0.05}, "emitted_light_eV": {"HSE06": 0.64, "DD-r²SCAN": 0.75, "HISS": 0.76, "r²SCAN": 0.41}, "its_width_at_0_K_eV": {"HSE06": 0.38, "DD-r²SCAN": 0.38, "HISS": 0.41}, "absorbed_light_that_frees_the_carrier_eV": {"HSE06": 1.9, "DD-r²SCAN": 2.07, "HISS": 2.21, "r²SCAN": 1.52}, "doubts_on_the_cross_section": "An attractive centre often captures much faster through its hydrogen-like states. A value over 2.6e-14 cm² passes what s-wave scattering allows at 300 K, so it only shows that the capture is very fast.", "direct_multiphonon_cross_section_at_300_K_cm²": {"HSE06": 8.7e-15, "DD-r²SCAN": 1.9e-15, "HISS": 3.2e-15, "r²SCAN": 6.5e-14}, "its_range_among_the_hybrids_in_decades": 0.7, "in_HSE06": {"coupling_eV_per_u½Å": 0.08, "coupling_taken_at": "Si_C–F_i(0)", "Sommerfeld_factor_at_300_K": 13.0, "coefficient_at_300_K_cm³_per_s": 7.9e-08, "cross_section_cm²": {"150 K": 1.2e-14, "450 K": 9.8e-15}, "its_activation_energy_near_300_K_eV": 0.0}}, "agreement_between_methods": {"the_level_lies": {"in the gap's lower half": "HSE06, DD-r²SCAN, HISS and r²SCAN"}, "the_lower_barrier_on_the_curves_is": {"the hole's": "HSE06, DD-r²SCAN, HISS and r²SCAN"}, "the_electron's_capture_is": {"inverted": "HSE06, DD-r²SCAN, HISS and r²SCAN"}, "the_hole's_capture_is": {"inverted": "HSE06, DD-r²SCAN, HISS and r²SCAN"}, "range_of_λ_among_the_hybrids_as_percent_of_its_mean": 14}, "atoms_in_HSE06": {"orbital_that_takes_the_carrier": "By Löwdin's projections at x = 0.5 and one k-point, which can make like atoms differ, it has 24% on Si1 (mostly p), 20% on Si7 (mostly p), 8% on Si4 (mostly p), 6% on F1 (mostly p) and 6% on C6 (mostly p), and 4% on the half of the atoms that is furthest from the defect.", "bonds_and_near_distances_that_change_most_Å_from_0_to_-1": ["F1–Si1 1.889 → 2.224", "Si3–F1 2.014 → 1.856", "Si2–F1 2.006 → 1.857", "Si7–Si1 2.235 → 2.125", "Si8–C6 1.893 → 1.851", "Si4–Si1 2.224 → 2.186"], "columns": "atom | place at x = 0, in Å from the defect's middle | move to x = 1, in Å | moments at x = 0 and 1, in μB", "nearest_atoms": ["F1 | 0.00 0.78 -0.53 | 0.00 0.17 -0.13 | 0.08 0.00", "Si1 | 0.00 -0.78 0.53 | 0.00 -0.12 0.03 | 0.23 0.00", "Si2 | -1.54 1.79 -1.34 | 0.03 0.01 0.00 | 0.00 0.00", "Si3 | 1.54 1.79 -1.34 | -0.04 0.01 0.00 | 0.00 0.00", "Si4 | 0.00 -0.93 -1.69 | 0.00 0.04 0.06 | 0.09 0.00", "Si5 | -1.80 0.17 1.30 | 0.05 0.00 -0.04 | 0.02 0.00", "Si6 | 1.80 0.18 1.30 | -0.05 0.00 -0.04 | 0.02 0.00", "Si7 | -0.01 -2.90 1.25 | 0.00 0.00 0.04 | 0.19 0.00", "C1 | -1.64 1.91 0.59 | 0.00 0.01 0.00 | 0.01 0.00", "C2 | 1.64 1.92 0.59 | 0.00 0.01 0.00 | 0.01 0.00", "C3 | 1.61 0.01 -2.09 | 0.01 0.01 -0.01 | 0.01 0.00", "C4 | -1.61 0.01 -2.09 | -0.01 0.01 -0.01 | 0.01 0.00", "C5 | 0.00 2.72 -1.99 | -0.01 0.07 -0.04 | 0.01 0.00", "C6 | 0.00 -2.63 3.10 | 0.00 -0.05 0.05 | 0.06 0.00", "C7 | 1.56 -3.54 0.53 | 0.01 -0.03 0.01 | 0.03 0.00", "Si8 | 0.00 -4.42 3.72 | 0.00 -0.01 0.02 | 0.02 0.00"]}, "curves_in_HSE06": {"columns": "x | Q in u½Å | the cell's energy in eV above its own minimum, of Si_C–F_i(0) | of Si_C–F_i(-1). Brackets mark a point that the curve leaves out, as one charge's electrons are changing their state there or before it, and a dash one that wasn't obtained.", "points": ["-1.23 | -1.84 | 1.489 | 3.164", "-0.92 | -1.38 | 0.685 | 2.171", "-0.53 | -0.79 | 0.181 | 1.340", "0.00 | 0.00 | 0.000 | 0.609", "0.25 | 0.37 | 0.032 | 0.357", "0.50 | 0.75 | 0.123 | 0.165", "0.75 | 1.12 | 0.271 | 0.043", "1.00 | 1.50 | 0.475 | 0.000", "1.46 | 2.18 | (0.974) | 0.157", "1.88 | 2.81 | – | 0.617", "2.30 | 3.45 | – | 1.415", "2.74 | 4.09 | – | 2.614"]}, "host_crystal": {"primitive_cell_Å": ["3.0779 0.0000 0.0000", "-1.5390 2.6655 0.0000", "0.0000 0.0000 10.0772"], "supercell_matrix": [[0, 4, 0], [2, -1, -1], [-5, -2, 0]], "nearest_image_Å": 12.3, "means_over_directions_in_r²SCAN": {"optical_permittivity": 6.64, "static_permittivity": 10.0, "mean_longitudinal_optical_phonon_meV": 121}, "masses_of_one_band_and_valley_in_HSE06": {"electron": {"density_of_states": 0.35, "harmonic_mean": 0.34}, "hole": {"density_of_states": 1.6, "harmonic_mean": 0.68}}}, "notes_on_the_results": {"notes_with_values_in_HSE06_unless_they_name_another_method": ["Si_C–F_i(0) is never the lowest charge (a negative U), by at least 0.35 eV: +1 and -1 are equal at 1.55 eV from the valence band's edge, though their lowest states and its own aren't all on one kind of site."]}, "run_times": ["HSE06 relaxation and search for lower electronic states in our DFT code, 3 runs (161 atoms): 23 to 29 s each on one H100.", "HSE06 in our DFT code: both charges' relaxations, the points of both curves, and the searches for lower electronic states (161 atoms): 196 s on one H100.", "HSE06 relaxation of the perfect supercell, and band edges in the primitive cell, in our DFT code (160 atoms): 17 s on one H200.", "HSE06 electron–phonon couplings with the band edges in our DFT code (161 atoms): 152 s on one H100.", "DD-r²SCAN in our DFT code: both charges' relaxations, the points of both curves, and the searches for lower electronic states (161 atoms): 282 s on one H100.", "DD-r²SCAN relaxation of the perfect supercell, and band edges in the primitive cell, in our DFT code (160 atoms): 17 s on one H200.", "HISS in our DFT code: both charges' relaxations, the points of both curves, and the searches for lower electronic states (161 atoms): 296 s on one H100.", "HISS relaxation of the perfect supercell, and band edges in the primitive cell, in our DFT code (160 atoms): 24 s on one H200.", "r²SCAN in our DFT code: both charges' relaxations, the points of both curves, and the searches for lower electronic states (161 atoms): 1,449 s on 32 vCPUs (AMD EPYC 9755).", "r²SCAN relaxation of the perfect supercell, and band edges in the primitive cell, in our DFT code (160 atoms): 28 s on 32 vCPUs (AMD EPYC)."]}